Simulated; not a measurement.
{"material": "amorphous SiO₂/largely crystalline HfO₂ with an oxide layer of 50% Ac and 50% Ge", "family": "dipole layers between amorphous silica and largely crystalline hafnia", "design": {"dopant": "Ge", "codopant": "Ac", "share": 50}, "added_cations_1e14_per_cm2": {"Ac": 3.63, "Ge": 3.63}, "method": "Learned potentials made this structure. NEP89 quenched the two films, and PET-MAD relaxed them, and then, with every mass set to 25 u, melted the middle of the stack at 5000 K, held it at 3200 K for 4.5 ps, cooled it to 1400 K in 9 ps and then to 100 K, and relaxed it. r²SCAN at 500 eV (PAW, Γ point, dipole correction) then relaxed it for up to 12 steps, towards 0.12 eV/Å. Atoms tagged 0 stayed where the potentials put them, and those tagged 2 moved as one body. The undoped stacks' and crystalline oxides' values were calculated beforehand in the DFT code, with the same PAW files. A threshold shift is the vacuum step of a blank, which is the same stack with a layer of HfO₂, less this stack's.", "check_against_measurements": "This method missed its check: for six elements, differences between mean shifts were 0.32 V off, where 0.25 was allowed and predicting no change gives 0.44. That supports a large change's direction, and not its size. The other quantities are unchecked. No measured shift was compared for Ac. No measured shift was compared for Ge.", "limits": "There is no silicon channel, gate metal or fixed charge, and the layer was put at the interface by hand. The potentials have no explicit long-range electrostatics. PET-MAD's energies favour large dipoles more than r²SCAN's do, so it probably exaggerates differences between layers. The slab's free faces can set its gap. The melt's height is fixed by an assumed volume for each oxide, which the added thickness mostly repeats.", "note": "This is one small glass. Its step scatters from glass to glass by 0.6 to 1.2 V, depending on the layer, so only the mean of many is a prediction. A state's shares are as the DFT code divides it among the atoms, and another division would give other shares.", "zero_of_the_shifts": "The blank only adds HfO₂ to HfO₂, which should shift nothing, yet its vacuum step lies 0.26 ± 0.05 V from that of the stack with no layer, for an unknown cause. So the zero of these shifts is unsure by about that much, and those from the blank were mostly more negative than the measured ones.", "threshold_shift_of_all_cells_V": {"mean": -0.442, "standard_error": 0.082, "cells": 124, "mean_from_the_stack_with_no_layer": -0.177}, "r2SCAN": {"vacuum_step_hafnia_less_silica_eV": -2.325, "slab_gap_eV": 3.458, "highest_filled_state_shares": {"O": 0.95, "Si": 0.03, "Hf": 0.0, "Ac": 0.02, "Ge": 0.0}, "lowest_empty_state_shares": {"O": 0.58, "Si": 0.01, "Hf": 0.22, "Ac": 0.04, "Ge": 0.16}, "threshold_shift_V": 0.805, "largest_force_left_eV_per_angstrom": 0.11, "dopants": {"Ac": {"effective_coordination_number": 4.58, "oxygen_bond_angstrom": 2.476, "share_of_its_oxygens_on_Si": 0.38, "share_of_its_oxygens_on_Hf": 0.69}, "Ge": {"effective_coordination_number": 4.14, "oxygen_bond_angstrom": 1.776, "share_of_its_oxygens_on_Si": 0.07, "share_of_its_oxygens_on_Hf": 0.87}}, "Si_O_Si_bridges": 43, "oxygens_on_one_Si": 10, "O_O_bonds": 0}, "structure_from_the_learned_potentials": {"cell_angstrom": [10.5, 10.5, 30.0], "elements": "O Si O Si O O O Si O O Si Si O O Si Si O Si O Si O O O O O O Si O O Si Si O Si O O O O O O O O O Si O Si Si Si Si O O O O O O O O Si Si O O O O Si Si O O Si O O O O Si O O Hf O Hf O O O O O O O Hf Hf O Hf O O O O O O O O O O O Hf O Hf O O O Hf Hf O Hf O Hf O O O O Hf O O O O O Hf Hf Hf O Hf O Hf O O O O O Hf Hf O Hf Hf Hf O Hf O Hf O O O O O O O Ac O O O Ge Ac O Ac Ge O Ge Ge Ac O O O", "tags": "1001101011100111000101100011100111001000000110010111100010001011001111101211211111111112221221112222222121112221222121212221111122212112222111221111111111111111111111", "positions_angstrom": [[5.972, 2.696, 12.613], [8.084, 5.656, 6.914], [2.458, 1.23, 8.11], [1.994, 1.479, 11.83], [4.121, 6.341, 10.315], [4.621, 7.228, 5.819], [2.037, 3.446, 10.115], [8.967, 0.831, 7.498], [6.166, 8.461, 11.125], [5.522, 8.734, 13.908], [5.109, 1.734, 11.591], [7.81, 8.662, 7.115], [7.625, 8.585, 8.748], [8.314, 6.212, 11.049], [3.285, 6.916, 11.615], [6.756, 9.344, 9.885], [8.011, 5.58, 8.542], [2.859, 3.557, 6.081], [8.404, 7.239, 6.587], [7.992, 5.784, 12.596], [5.014, 1.647, 7.556], [9.078, 6.475, 13.597], [0.888, 5.113, 11.926], [6.356, 9.006, 6.483], [0.539, 3.223, 8.278], [4.599, 8.04, 8.282], [7.542, 2.807, 13.07], [9.767, 4.149, 10.216], [6.532, 5.996, 13.263], [5.016, 5.669, 6.233], [3.93, 6.607, 8.708], [7.649, 10.449, 10.671], [1.236, 7.389, 9.542], [3.405, 6.004, 12.958], [9.648, 1.973, 6.549], [4.716, 5.544, 7.811], [1.593, 0.761, 10.427], [10.43, 6.488, 9.266], [6.643, 5.344, 6.149], [5.637, 10.237, 9.072], [2.336, 6.854, 8.466], [2.965, 3.714, 7.692], [6.07, 1.26, 8.703], [0.802, 2.59, 12.082], [5.206, 9.094, 12.285], [10.417, 3.417, 6.76], [4.815, 8.59, 6.753], [8.585, 0.004, 12.004], [9.85, 0.458, 8.792], [10.042, 10.182, 11.357], [8.394, 1.531, 12.6], [1.99, 0.509, 13.108], [1.803, 7.246, 11.049], [3.967, 4.629, 5.486], [7.546, 1.38, 8.056], [0.984, 8.976, 9.358], [8.497, 3.546, 15.828], [3.644, 0.997, 6.968], [3.87, 9.921, 6.538], [9.304, 4.615, 6.529], [3.533, 2.055, 11.723], [1.226, 3.705, 5.777], [9.128, 5.604, 9.766], [0.687, 3.857, 11.0], [8.76, 9.914, 6.71], [3.258, 1.998, 5.721], [0.333, 10.336, 9.938], [3.786, 8.429, 12.018], [5.724, 2.051, 10.109], [8.302, 4.152, 12.606], [5.258, 0.203, 12.148], [2.073, 2.758, 8.644], [10.048, 3.164, 15.454], [3.251, 9.151, 22.692], [1.552, 9.17, 19.01], [6.915, 5.123, 20.066], [1.499, 8.037, 22.978], [1.488, 7.945, 20.871], [5.213, 7.56, 20.811], [1.455, 2.708, 20.843], [2.086, 8.337, 14.589], [5.902, 4.668, 17.358], [4.96, 2.035, 20.891], [8.929, 10.255, 17.471], [1.649, 10.208, 14.83], [3.128, 6.762, 20.261], [6.357, 10.094, 19.395], [10.249, 0.124, 24.081], [8.498, 4.221, 24.507], [4.997, 4.221, 24.514], [2.423, 5.43, 15.954], [8.501, 1.415, 24.456], [1.501, 9.475, 24.504], [8.719, 0.128, 20.356], [1.686, 7.009, 18.42], [3.483, 3.376, 19.056], [10.248, 9.151, 22.691], [8.498, 9.473, 24.507], [4.998, 6.664, 24.457], [3.25, 5.371, 24.083], [10.246, 1.374, 22.496], [3.251, 0.12, 24.083], [1.496, 6.665, 24.45], [8.486, 2.612, 20.748], [1.495, 1.417, 24.453], [10.232, 1.521, 20.394], [1.886, 7.382, 16.373], [3.34, 0.683, 18.488], [6.749, 0.122, 24.083], [3.251, 3.901, 22.692], [8.497, 2.786, 22.981], [1.392, 0.232, 20.265], [6.745, 3.902, 22.693], [3.251, 1.374, 22.501], [4.999, 9.472, 24.51], [3.064, 1.636, 20.312], [6.744, 6.625, 22.501], [1.574, 5.423, 20.338], [6.746, 9.153, 22.691], [10.116, 8.366, 19.136], [10.248, 6.623, 22.496], [8.498, 8.036, 22.98], [6.747, 5.37, 24.085], [10.008, 1.294, 16.722], [4.327, 6.375, 18.716], [10.381, 6.673, 20.294], [4.361, 2.578, 16.614], [5.129, 8.154, 18.371], [1.502, 4.223, 24.506], [3.25, 6.624, 22.499], [5.002, 1.415, 24.459], [8.396, 7.605, 20.855], [8.5, 6.662, 24.451], [8.246, 9.231, 19.029], [7.746, 4.368, 18.412], [10.25, 3.899, 22.692], [4.999, 8.034, 22.982], [1.5, 2.785, 22.979], [10.25, 5.371, 24.08], [0.195, 2.047, 18.472], [6.809, 1.324, 20.362], [6.249, 9.115, 16.646], [4.998, 2.784, 22.983], [6.747, 1.376, 22.499], [7.443, 3.021, 14.709], [1.693, 1.515, 16.169], [6.415, 2.679, 18.856], [10.211, 10.462, 15.151], [0.051, 6.996, 15.852], [4.161, 7.752, 16.352], [0.594, 5.184, 14.116], [3.803, 0.028, 15.578], [3.475, 8.717, 19.397], [8.284, 5.012, 16.458], [3.282, 1.222, 16.854], [4.816, 5.555, 14.744], [8.383, 2.603, 17.179], [1.31, 4.387, 18.182], [6.802, 6.752, 20.58], [9.579, 5.23, 19.06], [4.932, 9.135, 15.509], [4.966, 3.399, 18.094], [8.68, 8.38, 15.128], [8.256, 9.478, 13.176], [7.003, 7.515, 18.798], [1.596, 9.416, 17.027]]}, "structure_after_r2SCAN": {"cell_angstrom": [10.5, 10.5, 30.0], "elements": "O Si O Si O O O Si O O Si Si O O Si Si O Si O Si O O O O O O Si O O Si Si O Si O O O O O O O O O Si O Si Si Si Si O O O O O O O O Si Si O O O O Si Si O O Si O O O O Si O O Hf O Hf O O O O O O O Hf Hf O Hf O O O O O O O O O O O Hf O Hf O O O Hf Hf O Hf O Hf O O O O Hf O O O O O Hf Hf Hf O Hf O Hf O O O O O Hf Hf O Hf Hf Hf O Hf O Hf O O O O O O O Ac O O O Ge Ac O Ac Ge O Ge Ge Ac O O O", "tags": "1001101011100111000101100011100111001000000110010111100010001011001111101211211111111112221221112222222121112221222121212221111122212112222111221111111111111111111111", "positions_angstrom": [[5.958, 2.645, 12.628], [8.084, 5.656, 6.914], [2.458, 1.23, 8.11], [2.01, 1.515, 11.782], [4.137, 6.299, 10.292], [4.621, 7.228, 5.819], [2.041, 3.474, 10.101], [8.967, 0.831, 7.498], [6.187, 8.423, 11.056], [5.737, 8.709, 13.771], [5.098, 1.704, 11.564], [7.81, 8.662, 7.115], [7.625, 8.585, 8.748], [8.309, 6.171, 11.029], [3.296, 6.832, 11.606], [6.762, 9.347, 9.864], [8.011, 5.58, 8.542], [2.859, 3.557, 6.081], [8.404, 7.239, 6.587], [7.993, 5.686, 12.551], [5.014, 1.647, 7.556], [9.075, 6.315, 13.575], [0.795, 5.17, 11.836], [6.356, 9.006, 6.483], [0.539, 3.223, 8.278], [4.599, 8.04, 8.282], [7.559, 2.726, 13.018], [9.745, 4.108, 10.156], [6.523, 5.85, 13.187], [5.016, 5.669, 6.233], [3.93, 6.607, 8.708], [7.667, 10.446, 10.634], [1.241, 7.388, 9.545], [3.378, 5.796, 12.848], [9.648, 1.973, 6.549], [4.716, 5.544, 7.811], [1.584, 0.828, 10.37], [10.43, 6.488, 9.266], [6.643, 5.344, 6.149], [5.637, 10.237, 9.072], [2.336, 6.854, 8.466], [2.965, 3.714, 7.692], [6.07, 1.26, 8.703], [0.835, 2.637, 12.079], [5.246, 9.036, 12.224], [10.417, 3.417, 6.76], [4.815, 8.59, 6.753], [8.618, -0.051, 11.952], [9.85, 0.458, 8.792], [10.089, 10.182, 11.332], [8.405, 1.456, 12.574], [2.077, 0.464, 12.982], [1.838, 7.256, 11.035], [3.967, 4.629, 5.486], [7.546, 1.38, 8.056], [0.984, 8.976, 9.358], [8.659, 3.21, 15.719], [3.644, 0.997, 6.968], [3.87, 9.921, 6.538], [9.304, 4.615, 6.529], [3.546, 2.122, 11.713], [1.226, 3.705, 5.777], [9.135, 5.59, 9.752], [0.672, 3.878, 10.952], [8.76, 9.914, 6.71], [3.258, 1.998, 5.721], [0.354, 10.347, 9.912], [3.846, 8.312, 12.054], [5.738, 2.055, 10.105], [8.321, 4.051, 12.529], [5.202, 0.157, 12.058], [2.073, 2.758, 8.644], [10.114, 2.723, 15.17], [3.578, 8.948, 22.462], [1.855, 8.963, 18.804], [7.197, 4.902, 19.879], [1.826, 7.834, 22.748], [1.817, 7.769, 20.671], [5.532, 7.355, 20.592], [1.777, 2.51, 20.614], [2.403, 8.178, 14.434], [6.286, 4.451, 17.154], [5.283, 1.826, 20.699], [9.154, 9.989, 17.244], [1.898, 10.019, 14.657], [3.431, 6.55, 20.05], [6.668, 9.876, 19.241], [10.576, -0.079, 23.85], [8.825, 4.019, 24.276], [5.324, 4.018, 24.284], [2.538, 5.183, 15.824], [8.828, 1.213, 24.225], [1.828, 9.273, 24.274], [9.042, -0.053, 20.13], [1.914, 6.8, 18.254], [3.819, 3.173, 18.867], [10.575, 8.949, 22.461], [8.825, 9.271, 24.276], [5.326, 6.461, 24.227], [3.577, 5.168, 23.852], [10.573, 1.171, 22.266], [3.578, -0.082, 23.853], [1.823, 6.463, 24.219], [8.801, 2.444, 20.484], [1.822, 1.214, 24.223], [10.558, 1.324, 20.15], [2.102, 7.184, 16.16], [3.683, 0.514, 18.266], [7.076, -0.081, 23.853], [3.578, 3.699, 22.462], [8.824, 2.583, 22.75], [1.712, 0.046, 20.032], [7.072, 3.7, 22.463], [3.578, 1.172, 22.27], [5.326, 9.27, 24.28], [3.398, 1.452, 20.073], [7.071, 6.422, 22.271], [1.898, 5.23, 20.175], [7.074, 8.95, 22.46], [10.418, 8.21, 18.959], [10.576, 6.421, 22.266], [8.825, 7.834, 22.75], [7.074, 5.168, 23.854], [10.262, 1.031, 16.506], [4.6, 6.074, 18.525], [10.72, 6.483, 20.05], [4.582, 2.47, 16.387], [5.405, 7.864, 18.134], [1.829, 4.021, 24.276], [3.577, 6.422, 22.269], [5.329, 1.212, 24.229], [8.71, 7.403, 20.64], [8.827, 6.46, 24.22], [8.532, 9.022, 18.834], [8.107, 4.086, 18.301], [10.577, 3.697, 22.461], [5.326, 7.832, 22.752], [1.828, 2.583, 22.749], [10.577, 5.169, 23.85], [0.453, 1.85, 18.245], [7.12, 1.107, 20.139], [6.422, 8.915, 16.506], [5.325, 2.582, 22.753], [7.074, 1.174, 22.269], [7.462, 2.923, 14.657], [1.951, 1.327, 15.988], [6.669, 2.446, 18.667], [10.465, 10.214, 14.966], [0.268, 6.874, 15.659], [4.37, 7.503, 16.21], [0.564, 4.951, 14.052], [4.054, -0.154, 15.396], [3.781, 8.482, 19.136], [8.752, 4.675, 16.389], [3.558, 1.052, 16.635], [4.838, 4.904, 14.454], [8.568, 2.242, 17.036], [1.643, 4.17, 17.994], [7.123, 6.548, 20.337], [9.892, 4.996, 18.942], [5.101, 8.885, 15.361], [5.284, 3.237, 17.876], [8.803, 8.272, 15.009], [8.295, 9.388, 13.073], [7.316, 7.281, 18.578], [1.844, 9.237, 16.848]]}, "run_times": ["melt and quench of 2 cells with the learned potential PET-MAD, 64 runs (166 atoms): 2,563 to 6,130 s each on 4 vCPUs (AMD EPYC, Intel Xeon).", "r²SCAN relaxation, 128 runs (166 atoms): 280 to 3,673 s each on 16 vCPUs (AMD EPYC, Intel Xeon).", "HSE06 single point, 4 runs (166 atoms): 729 to 1,142 s each on 16 vCPUs (AMD EPYC)."]}